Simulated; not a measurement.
{"formula": "BaAg2TiO4", "space_group": "I222", "property": "spin–orbit splittings at the band edges", "method": {"name": "r²SCAN with spin–orbit coupling", "program": "dft", "known_error": "In our tests on 11 semiconductors with no atom heavier than tellurium, r²SCAN's split-off energies were typically 5% under the measured ones (in Carrier and Wei, arXiv:cond-mat/0403409), while its gaps are usually too narrow, and its spin splittings have had only one test against measurement (Sakano et al., arXiv:1205.3005)."}, "notes": ["The bands, and so the gap, were made self-consistent with spin–orbit coupling, with no atom moved.", "Coordinates of k are in the reciprocal axes of the conventional cell.", "The remaining notes are on the crystal's structure and ground state.", "r²SCAN puts Cu's and Ag's filled d levels too high, so such a compound's gap is typically 0.8 to 1.5 eV too narrow, and can close."], "caution": "Some of these results are doubtful; see the notes after them.", "values": {"r²SCAN_gap_without_the_coupling_eV": 1.14, "r²SCAN_gap_with_the_coupling_eV": 1.13, "valence_top_at": "near k = (0, 0.02, 1)", "conduction_bottom_at": "Γ", "valence_spin_splitting_meV": 4, "valence_spin_splitting_coefficient_α_eV_Å": 0.09, "conduction_spin_splitting_meV": 0, "conduction_spin_splitting_coefficient_α_eV_Å": "under 0.05"}, "structure": {"cell": {"a": 5.828, "b": 6.063, "c": 7.119}, "sites": [["Ag", "4i", 0, 0, 0.2917], ["Ba", "2b", 0.5, 0, 0], ["Ti", "2d", 0, 0.5, 0], ["O", "8k", 0.1741, 0.3237, 0.1534]], "relaxed_in": "r²SCAN", "starting_structure": "a calculated one from the Alexandria database"}, "ground_state": {"method": "r²SCAN", "program": "dft", "energy_above_hull_meV_per_atom": 102, "magnetic_order": "none"}, "notes_on_the_results": {"notes": ["r²SCAN's gap with the coupling, 1.13 eV, is well under HSE06's with spin–orbit coupling, 2.02, which can make the spin splittings many times too large.", "Without the coupling, neither edge is a threefold level that lies clear of the other bands, so no split-off energy is given.", "Spins at the valence edge: the band's two branches lie 3.7 meV apart. The edge lies 0.022 Å⁻¹ from the zone-boundary point k = (0, 0, 1), where time reversal makes them meet, and under 1 meV higher than the band there. Near that point they part by 2αk, with a linear coefficient α of 0.09 eV Å across [1 0 0] and next to nothing along it. The spins turn the opposite way to k as k goes round the point, in Dresselhaus's pattern. Their component along any one axis makes up at most 60% of their squared length, with each direction of k weighted by its splitting squared.", "Spins at the conduction edge: the band's two branches lie within 1 meV of each other. Near Γ they have no splitting that is linear in k, or one with a coefficient under 0.05 eV Å."]}, "run_times": {"this_property": ["r²SCAN+SOC single point with band energies (8 atoms, 4×4×4 k-mesh, with a search for the band edges): 50 s on 16 vCPUs (AMD EPYC)."]}}